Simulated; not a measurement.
{"formula": "DyFeC2", "space_group": "Amm2", "property": "dilute substitutional solute", "of": {"solute": "Al"}, "method": {"name": "r²SCAN supercell, relaxed in a fixed cell and corrected for its strain", "program": "our DFT code", "known_error": "In pure non-magnetic metals, plain r²SCAN missed 22 measured heats of solution by 0.13 eV on average and up to 0.5, 32 changes of volume by 0.6 Å³ and up to 3.8, with transition metals' the worst, and 18 bindings with a vacancy by 0.07 eV and up to 0.2, and all three heats at saturation were 0.3 to 0.7 eV too high; no compound was checked; no magnet was checked in this functional."}, "notes": ["One atom of Al took the place of one of Fe or Dy or C in an antiferromagnetic supercell of 72 atoms that repeats every 9.9 Å, and the atoms were relaxed in the fixed cell. Each of four unlike sites was calculated.", "No site between the atoms was calculated. Each cell was relaxed again after the Al had been pushed 0.3 Å off its place, so that no symmetry could hold it. That gained no more than 0.02 eV. A lower form may still have been missed. Zero-point motion and the entropy of vibrations are left out. The 4f electrons of Dy are held in the core, so their moments are left out, and their number can't change.", "The remaining notes are on the crystal's structure and ground state.", "Dy is calculated as trivalent, with its 4f electrons held in the core, so their moment and levels are left out. Its PAW file is pslibrary's, regenerated with an added f projector that was set by agreement with VASP.", "r²SCAN puts the magnetic metals Cr, Fe and Co too low in energy beside many of their compounds, so one that has been made can seem unstable, most of all where that element is among its competing phases.", "r²SCAN can give a metal moments that are too large, or that the real one lacks, and can choose the wrong order."], "caution": "Some of these results are doubtful; see the notes after them.", "structure": {"cell": {"a": 3.71, "b": 4.517, "c": 5.89}, "sites": [["Dy", "2a", 0, 0, 0], ["Fe", "2b", 0.5, 0, 0.406], ["C", "4e", 0.5, 0.1562, 0.7165]], "relaxed_in": "r²SCAN", "starting_structure": "a calculated one from the Materials Project"}, "values": {"replaces": "Fe", "heat_of_solution_from_its_element_eV": 0.47, "chemical_potential_of_the_replaced_atom_for_that_heat_from_its_element_eV": 0.0, "heat_of_solution_at_saturation_eV": 1.3, "change_of_volume_Å3_per_solute_atom": 2.5}, "ground_state": {"method": "r²SCAN", "program": "our DFT code", "energy_above_hull_meV_per_atom": 20, "magnetic_order_without_4f_moments": "antiferromagnetic"}, "notes_on_the_results": {"notes": ["Its heat of solution on Fe is 0.47 eV, counted from fcc Al (space group Fm-3m). That is for the growth of the host that favours the solute most, with a chemical potential, counted from the element at 0 K, of 0.00 eV for Fe, in equilibrium with elemental Fe. The heat would be 2.81 eV on Dy, 3.62 eV on C and 3.84 eV on C, in the growth that favours each. At saturation the heat on Fe is 1.30 eV, with chemical potentials, counted from the elements at 0 K, of −0.83 eV for Al and 0.00 eV for Fe, in equilibrium with elemental Fe and solid Fe₅Al (structure by analogy). That heat depends on how stable solid Fe₅Al really is, for which only a predicted structure was used. The higher the heat at saturation, the less dissolves.", "With the Al on Fe, relaxing moves the nearest atoms: 4 C by 0.05 Å outwards on average. The Al stays on the site, and as nearest neighbours has 4 C at 1.95 to 2.06 Å. By the cell's stress and the host's bulk modulus, each atom of Al would swell the crystal by 2.5 Å³, or 21% of a mean atom's volume. The Al itself has next to no moment. The cell has a net moment of 2.15 μB.", "On Dy the Al would change the volume by −3.8 Å³, ends 0.63 Å off the site, and has 2 C at 2.32 Å and 4 Fe at 2.65 to 2.68 Å. On C it would change the volume by +14.9 Å³, and has 1 C at 1.85 Å and 2 Fe at 2.16 Å. On C it would change the volume by +15.3 Å³, and has 1 C at 1.86 Å and 2 Fe at 2.11 to 2.20 Å.", "Only the neutral solute was calculated. The host's bands only touch or overlap slightly, so the real crystal may have a gap, and a charged solute may then cost less.", "The remaining notes are on the crystal's structure and ground state.", "In its magnetic order, a distortion strains the crystal by up to 1.0% and shifts atoms by up to 0.02 Å, which is averaged out in the structure that is given."]}, "run_times": {"this_property": ["Choice of a supercell: 2 s on 16 vCPUs (Intel Xeon).", "Our DFT code, r²SCAN single point, 3 runs (8 atoms, 1,620 k-points, spin-polarised): 64 to 92 s each on 16 vCPUs (Intel Xeon), summing to 3.7 min.", "Our DFT code, r²SCAN single point, 4 runs (72 atoms, 180 k-points, spin-polarised): 8.4 to 14 min each on 32 vCPUs (Intel Xeon), summing to 45 min.", "Our DFT code, r²SCAN relaxation in a fixed cell, 12 runs (72 atoms, 3×3×3 k-mesh, spin-polarised): from 1.9 min (6 steps) to 8.9 min (8 steps) on 16 vCPUs, summing to 61 min.", "Together these used 41 vCPU-hours.", "Its runs, timed or not, include those on the perfect crystal, but not any shared ones behind its elements' energies and its competing phases."]}}